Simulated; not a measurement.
{"formula": "Cs3PdBr5", "space_group": "P4/mbm", "property": "Bader charges", "method": {"name": "r²SCAN+rVV10, with Bader's analysis of the density", "program": "our DFT code", "known_error": "In our tests on over 100 crystals, our DFT code's and VASP's mean charges of an element differed by 0.01 e in the median, and by about 0.3 e at most, in perchlorates, where our DFT code's match a calculation with all the electrons."}, "notes": ["Sites are numbered by element in the order of the structure's list, and are given only where an element's atoms differ by 0.05 e or more.", "A Bader charge is not an oxidation state: in a salt it's usually smaller, and in an alloy it also counts how the atoms share the space.", "Our own script averages the atoms' charges, and gives any maximum of the density on a bond between two like atoms of a non-metal or metalloid to those atoms.", "The remaining notes are on the crystal's structure and ground state.", "In our tests on compounds of Rh, Ir, Pd, Pt or Au with oxygen or a halogen, the gap in r²SCAN+rVV10 was typically 30 to 50% narrower than HSE06's, which may itself be too wide."], "structure": {"cell": {"a": 9.251, "c": 8.104}, "sites": [["Cs", "2a", 0, 0, 0], ["Cs", "4h", 0.1625, 0.6625, 0.5], ["Pd", "2d", 0, 0.5, 0], ["Br", "2b", 0, 0, 0.5], ["Br", "8k", 0.3645, 0.8645, 0.2084]], "relaxed_in": "r²SCAN+rVV10", "starting_structure": "a calculated one from the Alexandria database"}, "values": {"mean_charges_e": {"Cs": 0.84, "Pd": 0.44, "Br": -0.6}, "charges_of_unlike_sites_e": {"Cs1": 0.88, "Cs2": 0.83, "Br1": -0.82, "Br2": -0.54}, "mean_basin_volumes_Å3": {"Cs": 38.8, "Pd": 25.2, "Br": 40.7}}, "ground_state": {"method": "r²SCAN+rVV10", "program": "our DFT code", "energy_above_hull_meV_per_atom": 26, "magnetic_order": "none"}, "run_times": {"this_property": ["Our DFT code, r²SCAN+rVV10 single point with Bader charges (18 atoms, 54 k-points): 64 s on 4 vCPUs (Intel Xeon)."]}}